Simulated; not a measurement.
{"formula": "VRuAs", "space_group": "F-43m", "property": "Raman spectrum", "method": {"name": "harmonic modes at Γ, from force constants, Born charges and Raman tensors by perturbation theory in r²SCAN, with Placzek's formula for a powder's areas at 532 nm and 300 K, off resonance", "program": "The DFT code, with our own scripts for the modes, their symmetries and their areas", "known_error": "In our tests on 40 insulators, half of 110 measured Raman lines were met within 1.4%, and nine in ten within 7%; the line of largest area was the one that is measured strongest in 8 of 10 crystals (whose spectra we took from memory), and no efficiency was set against a measured one."}, "notes": ["Strongest means of largest area. Widths aren't calculated, and a narrow line may stand taller.", "Only a few kinds of bond are examined in naming a mode's motion, so it may also stretch others.", "Stability away from Γ wasn't calculated."], "caution": "Some of these results are doubtful; see the notes after them.", "values": {"lines_allowed_by_symmetry": 2, "strongest_line_cm-1": 217, "strongest_line_percent_of_area": 71, "strongest_line_efficiency_1e-9_per_cm_per_sr": 9600, "total_efficiency_1e-9_per_cm_per_sr": 14000, "lines": [{"frequency_cm-1": 217, "symmetry": "T2", "area_percent_of_strongest": 100, "kinetic_energy_and_motion": "V 61%, As 39%"}, {"frequency_cm-1": 259, "symmetry": "T2", "area_percent_of_strongest": 41, "kinetic_energy_and_motion": "Ru 55%, As 28%, V 17%; stretches Ru–As"}], "optical_modes_by_where_symmetry_allows_them": {"Raman and infrared": "2T2"}, "mean_electronic_permittivity": 25.44}, "structure": {"cell": {"a": 5.75}, "sites": [["V", "4a", 0, 0, 0], ["Ru", "4c", 0.25, 0.25, 0.25], ["As", "4b", 0.5, 0.5, 0.5]], "relaxed_in": "r²SCAN", "starting_structure": "a calculated one from the Open Quantum Materials Database"}, "ground_state": {"method": "r²SCAN", "program": "dft", "energy_above_hull_meV_per_atom": 0, "magnetic_order": "none"}, "notes_on_the_results": {"notes": ["With a least direct gap of only 1.36 eV in r²SCAN, the Raman strengths are rough, and in our test a gap of 1.2 eV gave ZnO the wrong strongest line. They grow fast as a gap narrows, so any error in the gap shows in them, and a laser of 2.33 eV that is near the real gap, or above it, gives other strengths, by resonance.", "Polar modes are given at their transverse frequencies, with only the Raman area that is scattered within about 15 cm⁻¹ of those. Their longitudinal and oblique waves scatter at other frequencies, up to 337 cm⁻¹, and are left out of the lines, the total and the shares.", "The remaining notes are on the crystal's structure and ground state.", "Learned potentials relaxed some other structures of this formula and put them higher, and DFT didn't calculate them, so one may still be lower.", "In r²SCAN, a gap as narrow as this crystal's is often half the real one, or less."]}, "run_times": {"this_property": ["r²SCAN DFPT Γ-point phonons, permittivity and Born charges with their ground state (3 atoms, 8×8×8 k-mesh, further k-points of its own for the field's response): 19 s on 4 vCPUs (AMD EPYC).", "r²SCAN DFPT Raman tensors and χ⁽²⁾ with their ground state (3 atoms, 6×6×6 k-mesh, 8×8×8 k-mesh for the density and further k-points of its own for the field's response): 33 s on 16 vCPUs (AMD EPYC).", "Together these used 10 vCPU-minutes."]}}